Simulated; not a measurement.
{"formula": "Ti2SbS6", "space_group": "C2/m", "property": "magnetic ground state among collinear orders", "method": {"name": "r²SCAN+rVV10", "program": "our DFT code", "known_error": "On metals with no moment on V to Ni or in an f shell in our tests, it told rightly whether a magnet has a net moment or is an antiferromagnet in 4 of 7, gave moments to 7 of 18 that have no magnetic order, and made weak magnets' moments several times too large. Its competing phases and elements may have used any of our builds. Put on one zero, their energies agreed within 0.13 meV per atom in nine of ten, but about one magnetic run in fifty ended in another state."}, "notes": ["The values leave out spin–orbit coupling."], "structure": {"cell": {"a": 15.763, "b": 3.486, "c": 7.182, "beta": 104.7}, "sites": [["Ti", "4i", 0.3262, 0, 0.6534], ["Sb", "2a", 0, 0, 0], ["S", "4i", 0.1677, 0, 0.1034], ["S", "4i", 0.1707, 0, 0.5824], ["S", "4i", 0.49, 0, 0.7353]], "relaxed_in": "r²SCAN+rVV10", "starting_structure": "a calculated one from the Alexandria database"}, "values": {"magnetic_order": "none", "kind_of_order_is_decided_in_this_method": true, "net_moment_μB_per_formula_unit": 0.0}, "ground_state": {"method": "r²SCAN+rVV10", "program": "our DFT code", "energy_above_hull_meV_per_atom": 46}, "repeats": [{"of": "relaxation and ground state", "report": ["VASP relaxed Ti₂SbS₆ again in r²SCAN+rVV10, from our DFT code's structure but with its own starting spins, with VASP's own PAW files and energies of the elements. Our DFT code's values are in brackets.", "It has space group C2/m, with a = 15.760 Å (15.763 Å), b = 3.487 Å (3.486 Å), c = 7.176 Å (7.182 Å), β = 104.58° (104.70°), and no atom shifted by more than 0.005 Å within the cell.", "Formation energy: −1.062 eV per atom (−1.058).", "Volume: 21.21 Å³ per atom (21.21).", "Gap: 0.00 eV (0.00)."], "run_times": {"this_calculation": ["VASP, r²SCAN+rVV10 single point, 2 runs (9 atoms, light settings): 2.6 min (24 k-points, spin-polarised) and 3.5 min (200 k-points) on 4 vCPUs (AMD EPYC).", "VASP, r²SCAN+rVV10 single point (9 atoms, 200 k-points, spin-polarised, light settings): 2.4 min on 16 vCPUs (AMD EPYC).", "The learned potential PET-OMat, finite-difference Hessian to precondition DFT's relaxation, 2 runs (9 atoms): 9 s each on 4 vCPUs (AMD EPYC).", "VASP, r²SCAN+rVV10 relaxation, 2 runs (9 atoms, 3 steps): 4.2 min (120 k-points) and 7.0 min (288 k-points) on 16 vCPUs (AMD EPYC).", "VASP, r²SCAN+rVV10 single point with band energies (9 atoms, 270 k-points, bands at 196 k-points): 5.6 min on 16 vCPUs (AMD EPYC).", "Together these used 5.5 vCPU-hours."]}}], "notes_on_the_results": {"notes": ["No lower state came from starting with parallel spins."]}}